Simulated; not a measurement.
{"formula": "LiInSe2", "space_group": "I-42d", "property": "lattice thermal conductivity", "of": {"temperature_K": 300}, "method": {"name": "the phonons' Boltzmann equation with three-phonon, four-phonon and isotope scattering, and wave-like tunnelling between branches, on forces from r²SCAN+rVV10", "program": "The DFT code, phono3py 4.13 and FourPhonon 1.3, with our own scripts for the force constants", "known_error": "In our test of r²SCAN near 300 K on 44 crystals that are bonded in three dimensions, it lay typically 13% above single crystals' measured values and 50% above polycrystals', and one in ten was off by a factor of 2."}, "notes": ["The crystal is taken as perfectly ordered, and any mixing of its elements on one kind of site, as in a solid solution, would usually lower the conductivity, and greatly if their masses differ widely.", "The conductivity is a mean over directions, for the perfect lattice as it is at 0 K, whether or not that survives to this temperature.", "The force constants were fitted to the forces in 140 randomly displaced supercells, with Born charges found by perturbation theory with r²SCAN.", "The strongest bonds set the cubic forces' share, which says little of a loosely held atom.", "The carriers' medians are weighted by the heat that each mode carries, and that of the free path needn't be the product of the other two. These medians follow whichever modes still carry the heat, so more scattering can raise them.", "Branches are counted from the lowest at each wavevector.", "The phonons' mesh has 1,210 wavevectors, and a listed mode's share of the heat is that of all its equivalent wavevectors together. The modes nearest Γ also stand for the longer waves that the mesh misses, so their shares, and those of the lowest frequencies, depend on the mesh. The four-phonon rates are sampled at random, so the lifetime and share of a mode that is scattered mostly that way can be far off.", "Tunnelling between branches is in the conductivity, and is left out of the shares of the heat and of the medians.", "The grains' walls are taken to scatter every phonon. The values by axis within one grain include tunnelling.", "Wavevectors q are in the reciprocal axes of the conventional cell.", "The remaining notes are on the crystal's structure and ground state.", "The gap in r²SCAN+rVV10 is typically 20 to 30% too narrow, by our tests."], "values": {"conductivity_W_per_m_K": 6.7, "conductivity_by_axis_W_per_m_K": {"a": 6.1, "b": 6.1, "c": 8.0}, "isotopically_pure_conductivity_W_per_m_K": 6.9, "conductivity_in_100_nm_grains_W_per_m_K": 3.3, "conductivity_by_axis_within_one_100_nm_grain_W_per_m_K": {"a": 3.1, "b": 3.1, "c": 3.8}, "frequency_below_which_heat_is_carried_in_100_nm_grains_cm-1": {"50%": 40, "90%": 82}, "percent_of_heat_by_the_lowest_three_branches_in_100_nm_grains": 68, "lattice_thermal_diffusivity_mm2_per_s": 4.6, "isochoric_heat_capacity_MJ_per_m3_K": 1.48, "heat_carriers": {"median_free_path_nm": 100, "median_speed_km_per_s": 1.7, "median_lifetime_ps": 57, "percent_of_heat_capacity_that_carries_half_the_heat": 1.2}, "frequency_below_which_heat_is_carried_cm-1": {"50%": 32, "90%": 71}, "percent_of_heat_by_frequency_cm-1": {"0 to 10": 2, "10 to 20": 22, "20 to 30": 22, "30 to 40": 23, "40 to 50": 11, "50 to 60": 5, "60 to 70": 4, "70 to 80": 4, "80 to 90": 2, "over 90": 4}, "percent_of_heat_by_branch": {"1": 29, "2": 32, "3": 21, "4": 4, "5": 2, "6": 3, "7 to 24": 8}, "modes_that_carry_the_most_heat": [{"branch": 2, "at": "q = (1/11, 0, 0)", "equivalent_wavevectors": 4, "frequency_cm-1": 11, "speed_km_per_s": 2.1, "lifetime_ps": 510, "percent_of_heat": 4.0}, {"branch": 3, "at": "q = (1/11, 0, 0)", "equivalent_wavevectors": 4, "frequency_cm-1": 16, "speed_km_per_s": 3.1, "lifetime_ps": 190, "percent_of_heat": 3.1}, {"branch": 3, "at": "q = (1/11, 0, 1/5)", "equivalent_wavevectors": 8, "frequency_cm-1": 28, "speed_km_per_s": 3.4, "lifetime_ps": 75, "percent_of_heat": 2.8}, {"branch": 2, "at": "q = (1/11, 0, 1/5)", "equivalent_wavevectors": 8, "frequency_cm-1": 17, "speed_km_per_s": 2.1, "lifetime_ps": 160, "percent_of_heat": 2.4}, {"branch": 2, "at": "q = (0, 0, 1/5)", "equivalent_wavevectors": 2, "frequency_cm-1": 12, "speed_km_per_s": 2.1, "lifetime_ps": 390, "percent_of_heat": 1.8}, {"branch": 1, "at": "q = (0, 0, 1/5)", "equivalent_wavevectors": 2, "frequency_cm-1": 12, "speed_km_per_s": 2.1, "lifetime_ps": 390, "percent_of_heat": 1.8}, {"branch": 3, "at": "q = (1/11, 1/11, 1/5)", "equivalent_wavevectors": 8, "frequency_cm-1": 35, "speed_km_per_s": 3.3, "lifetime_ps": 59, "percent_of_heat": 1.8}, {"branch": 1, "at": "q = (1/11, 0, 0)", "equivalent_wavevectors": 4, "frequency_cm-1": 9, "speed_km_per_s": 1.8, "lifetime_ps": 320, "percent_of_heat": 1.7}], "heat_capacity_weighted_anharmonic_linewidth_percent_of_frequency": 1.1, "cubic_forces_at_classical_thermal_displacements_percent_of_harmonic": 23, "four_phonon_percent_of_heat_carrying_phonons_scattering": 18, "tunnelling_percent_of_conductivity": 1}, "measured": ["Measured on LiInSe2 (Pna21): thermal conductivity 4.9 W/(m K) (295 K)."], "structure": {"cell": {"a": 5.948, "c": 11.687}, "sites": [["Li", "4a", 0, 0, 0], ["In", "4b", 0, 0, 0.5], ["Se", "8d", 0.241, 0.25, 0.125]], "relaxed_in": "r²SCAN+rVV10", "starting_structure": "a calculated one from the Materials Project"}, "ground_state": {"method": "r²SCAN+rVV10", "program": "dft", "energy_above_hull_meV_per_atom": 0, "magnetic_order": "none"}, "notes_on_the_results": {"notes": ["The conductivity would be 24% higher without four-phonon scattering, and 1% lower in the relaxation-time approximation.", "Our own correction for the longest sound waves, which phono3py's mesh samples poorly, gives 11% of the conductivity.", "By the fitted force constants, the lowest optical mode at Γ is 63 cm⁻¹, moving the atoms mostly perpendicular to c, with 58% of its kinetic energy on Se and 39% on In; and the lowest mode of the waves that double the cell, at q = (1/2, 0, 1/2), is 36 cm⁻¹, with 53% of its kinetic energy on In and 46% on Se. Under 40 cm⁻¹ the fit can be off by tens of cm⁻¹, and can hide a weak instability. A mode can be low because its atoms are heavy, so these shares needn't show which atom is held most loosely.", "A separate calculation of its harmonic spectrum, by frozen waves, found no imaginary mode at its own wavevectors."]}, "run_times": {"this_property": ["Drawing of randomly displaced supercells: 1 s on 4 vCPUs (AMD EPYC).", "r²SCAN+rVV10 single point, 116 runs: from 7 s (40 atoms, 6 k-points) to 23 s (40 atoms, 16 k-points) on 16 vCPUs (AMD EPYC), summing to 24 min.", "r²SCAN+rVV10 single point, 28 runs (24 atoms): from 18 s (9 k-points) to 28 s (12 k-points) on 4 vCPUs (AMD EPYC), summing to 10 min.", "r²SCAN DFPT permittivity and Born charges with their ground state (8 atoms, 75 k-points, further k-points of its own for the field's response): 53 s on 4 vCPUs (AMD EPYC).", "phono3py and FourPhonon, phonon Boltzmann transport with three-phonon scattering and randomly sampled four-phonon processes, after a fit of force constants to given forces (8 atoms, 1,210 three-phonon q-points): 2.8 min on 16 vCPUs (Intel Xeon).", "Together these used 7.8 vCPU-hours."]}}